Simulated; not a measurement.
{"formula": "Mg14CdZnO16", "space_group": "Pmmm", "property": "lattice thermal conductivity", "of": {"temperature_K": 600}, "method": {"name": "the phonons' Boltzmann equation with three-phonon, four-phonon and isotope scattering, and wave-like tunnelling between branches, on forces from r²SCAN", "program": "The DFT code, phono3py 4.13 and FourPhonon 1.3, with our own scripts for the force constants", "known_error": "In our test of r²SCAN near 300 K on 44 crystals that are bonded in three dimensions, it lay typically 13% above single crystals' measured values and 50% above polycrystals', and one in ten was off by a factor of 2."}, "notes": ["Mg and Cd are ordered here on sites with like surroundings, over which a real sample may mix them at random. The conductivity is the ordered model's. Scattering by disorder is left out, so the disordered alloy's may be several times lower, above all where it mixes unlike masses.", "The conductivity is a mean over directions, for the perfect lattice as it is at 0 K, whether or not that survives to this temperature.", "The force constants were fitted to the forces in 46 randomly displaced supercells, with Born charges found by perturbation theory with r²SCAN.", "The strongest bonds set the cubic forces' share, which says little of a loosely held atom.", "The carriers' medians are weighted by the heat that each mode carries, and that of the free path needn't be the product of the other two. These medians follow whichever modes still carry the heat, so more scattering can raise them.", "Branches are counted from the lowest at each wavevector.", "The phonons' mesh has 225 wavevectors, and a listed mode's share of the heat is that of all its equivalent wavevectors together. The modes nearest Γ also stand for the longer waves that the mesh misses, so their shares, and those of the lowest frequencies, depend on the mesh.", "Tunnelling between branches is in the conductivity, and is left out of the shares of the heat and of the medians.", "The grains' walls are taken to scatter every phonon. The values by axis within one grain have the bulk crystal's tunnelling.", "This cell is nearly made up of copies of a smaller one, whose branches it folds together, so tunnelling's share isn't settled. In our test, on structures that a learned potential relaxed and with its forces, practically pure MgO, Si and AlN in cells of 16 to 64 atoms got 11 to 25% less conductivity than in their own cells, and up to 22% of it counted as tunnelling, against under 1%.", "Wavevectors q are in the reciprocal axes of the conventional cell.", "The remaining notes are on the crystal's structure and ground state.", "The gap in r²SCAN is typically 20 to 30% too narrow, by our tests."], "structure": {"cell": {"a": 4.261, "b": 8.492, "c": 8.517}, "sites": [["Mg", "1a", 0, 0, 0], ["Mg", "1e", 0, 0.5, 0], ["Mg", "2o", 0.5, 0.2507, 0], ["Mg", "2p", 0.5, 0.2558, 0.5], ["Mg", "2s", 0.5, 0, 0.2448], ["Mg", "2t", 0.5, 0.5, 0.2494], ["Mg", "4u", 0, 0.2529, 0.2471], ["Cd", "1c", 0, 0, 0.5], ["Zn", "1g", 0, 0.5, 0.5], ["O", "1b", 0.5, 0, 0], ["O", "1d", 0.5, 0, 0.5], ["O", "1f", 0.5, 0.5, 0], ["O", "1h", 0.5, 0.5, 0.5], ["O", "2m", 0, 0.2517, 0], ["O", "2n", 0, 0.264, 0.5], ["O", "2q", 0, 0, 0.2352], ["O", "2r", 0, 0.5, 0.2429], ["O", "4v", 0.5, 0.2497, 0.251]], "relaxed_in": "r²SCAN", "starting_structure": "a calculated one from the Alexandria database"}, "values": {"conductivity_W_per_m_K": 8.0, "conductivity_by_axis_W_per_m_K": {"a": 8.4, "b": 8.2, "c": 7.4}, "isotopically_pure_conductivity_W_per_m_K": 8.1, "conductivity_in_100_nm_grains_W_per_m_K": 4.9, "conductivity_by_axis_within_one_100_nm_grain_W_per_m_K": {"a": 5.6, "b": 5.0, "c": 4.3}, "frequency_below_which_heat_is_carried_in_100_nm_grains_cm-1": {"50%": 118, "90%": 361}, "percent_of_heat_by_the_lowest_three_branches_in_100_nm_grains": 51, "lattice_thermal_diffusivity_mm2_per_s": 2.0, "isochoric_heat_capacity_MJ_per_m3_K": 4.0, "heat_carriers": {"median_free_path_nm": 81, "median_speed_km_per_s": 5.3, "median_lifetime_ps": 19, "percent_of_heat_capacity_that_carries_half_the_heat": 0.12}, "frequency_below_which_heat_is_carried_cm-1": {"50%": 66, "90%": 286}, "percent_of_heat_by_frequency_cm-1": {"0 to 50": 37, "50 to 100": 29, "100 to 150": 9, "150 to 200": 5, "200 to 250": 6, "250 to 300": 5, "300 to 350": 2, "350 to 400": 2, "over 400": 4}, "percent_of_heat_by_branch": {"1": 24, "2": 40, "3": 9, "4": 1, "5": 1, "6": 2, "7 to 96": 23}, "modes_that_carry_the_most_heat": [{"branch": 2, "at": "q = (0, 1/5, 0)", "equivalent_wavevectors": 2, "frequency_cm-1": 44, "speed_km_per_s": 5.4, "lifetime_ps": 74, "percent_of_heat": 7.0}, {"branch": 1, "at": "q = (0, 0, 1/5)", "equivalent_wavevectors": 2, "frequency_cm-1": 44, "speed_km_per_s": 5.4, "lifetime_ps": 72, "percent_of_heat": 6.8}, {"branch": 2, "at": "q = (0, 0, 1/5)", "equivalent_wavevectors": 2, "frequency_cm-1": 44, "speed_km_per_s": 5.5, "lifetime_ps": 63, "percent_of_heat": 6.1}, {"branch": 1, "at": "q = (0, 1/5, 0)", "equivalent_wavevectors": 2, "frequency_cm-1": 44, "speed_km_per_s": 5.5, "lifetime_ps": 63, "percent_of_heat": 6.0}, {"branch": 2, "at": "q = (1/9, 0, 0)", "equivalent_wavevectors": 2, "frequency_cm-1": 49, "speed_km_per_s": 5.4, "lifetime_ps": 54, "percent_of_heat": 5.7}, {"branch": 1, "at": "q = (1/9, 0, 0)", "equivalent_wavevectors": 2, "frequency_cm-1": 49, "speed_km_per_s": 5.4, "lifetime_ps": 52, "percent_of_heat": 5.5}, {"branch": 2, "at": "q = (0, 1/5, 1/5)", "equivalent_wavevectors": 4, "frequency_cm-1": 62, "speed_km_per_s": 5.2, "lifetime_ps": 35, "percent_of_heat": 5.3}, {"branch": 2, "at": "q = (1/9, 0, 1/5)", "equivalent_wavevectors": 4, "frequency_cm-1": 66, "speed_km_per_s": 5.3, "lifetime_ps": 28, "percent_of_heat": 4.5}], "heat_capacity_weighted_anharmonic_linewidth_percent_of_frequency": 3.4, "that_linewidth_without_four_phonon_scattering_percent": 2.2, "cubic_forces_at_classical_thermal_displacements_percent_of_harmonic": 19, "four_phonon_percent_of_heat_carrying_phonons_scattering": 10, "tunnelling_percent_of_conductivity": null}, "ground_state": {"method": "r²SCAN", "program": "dft", "energy_above_hull_meV_per_atom": 37, "magnetic_order": "none"}, "notes_on_the_results": {"notes": ["The conductivity would be 12% higher without four-phonon scattering, and unchanged in the relaxation-time approximation.", "Our own correction for the longest sound waves, which phono3py's mesh samples poorly, gives 19% of the conductivity.", "Tunnelling isn't calculated again for the mean values without four-phonon scattering, with one isotope of each element and in grains, but is held at 1.5 W/(m K).", "By the fitted force constants, the lowest optical mode at Γ is 126 cm⁻¹, moving the atoms mostly along a, with 70% of its kinetic energy on Cd, 13% on O and 12% on Mg; and the lowest mode of the waves that double the cell, at q = (0, 0, 1/2), is 92 cm⁻¹, moving the atoms mostly along a, with 51% of its kinetic energy on Cd, 18% on Mg, 16% on O and 14% on Zn.", "A separate calculation of its harmonic spectrum, by frozen waves, found no imaginary mode at its own wavevectors."]}, "run_times": {"this_property": ["Drawing of randomly displaced supercells: 3 s on 4 vCPUs (Intel Xeon).", "r²SCAN single point, 50 runs: from 9 s (96 atoms, 4 k-points) to 81 s (160 atoms, 2×2×2 k-mesh) on 16 vCPUs (AMD EPYC), summing to 16 min.", "r²SCAN DFPT permittivity and Born charges with their ground state (32 atoms, 32 k-points, further k-points of its own for the field's response): 27 s on 16 vCPUs (AMD EPYC).", "phono3py and FourPhonon, phonon Boltzmann transport with three-phonon scattering and randomly sampled four-phonon processes, after a fit of force constants to given forces (32 atoms, 225 three-phonon q-points): 9.1 min on 16 vCPUs (AMD EPYC).", "Together these used 6.9 vCPU-hours."]}}